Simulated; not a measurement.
{"formula": "Ba2Pd3PtSn4", "space_group": "P-4m2", "property": "electric field gradients and quadrupole couplings", "method": {"name": "r²SCAN", "program": "our DFT code", "known_error": "These runs use's own PAW data, which differ from the ground state's."}, "notes": ["The gradients are for atoms at rest. Vzz is the tensor's principal value of largest size. A coupling is the size of eQVzz/h, for the isotope's tabulated quadrupole moment Q (Stone, IAEA, INDC(NDS)-0833, 2021). A site's number counts its element's sites in the structure's order.", "Spin–orbit coupling is left out, which can move the gradients at and beside Pt and Sn. In our tests it moved some heavy elements' by next to nothing, and Bi's in Bi₂Se₃ by over half.", "We haven't compared a gradient at Pt with measurement, so the known error doesn't cover it."], "caution": "Some of these results are doubtful; see the notes after them.", "values": {"sites": {"Ba": {"Vzz_1e21_V_per_m2": -1.03, "asymmetry": 0.38, "isotope": "137Ba", "quadrupole_coupling_size_MHz": 5.89, "highest_NQR_line_MHz": 3.02}, "Pd1": {"Vzz_1e21_V_per_m2": 4.89, "asymmetry": 0.0, "isotope": "105Pd", "quadrupole_coupling_size_MHz": 78.0, "highest_NQR_line_MHz": 23.4}, "Pd2": {"Vzz_1e21_V_per_m2": -1.8, "asymmetry": 0.13, "isotope": "105Pd", "quadrupole_coupling_size_MHz": 28.7, "highest_NQR_line_MHz": 8.6}, "Pt": {"Vzz_1e21_V_per_m2": 10.1, "asymmetry": 0.0, "Vzz_axis": "along c"}, "Sn1": {"Vzz_1e21_V_per_m2": -15.4, "asymmetry": 0.0}, "Sn2": {"Vzz_1e21_V_per_m2": -15.7, "asymmetry": 0.0}, "Sn3": {"Vzz_1e21_V_per_m2": 2.32, "asymmetry": 0.53}}}, "structure": {"cell": {"a": 4.741, "c": 10.899}, "sites": [["Ba", "2g", 0, 0.5, 0.2467], ["Pd", "1a", 0, 0, 0], ["Pd", "2g", 0, 0.5, 0.6286], ["Pt", "1b", 0.5, 0.5, 0], ["Sn", "1c", 0.5, 0.5, 0.5], ["Sn", "1d", 0, 0, 0.5], ["Sn", "2g", 0, 0.5, 0.8823]], "relaxed_in": "r²SCAN", "starting_structure": "a calculated one from the Alexandria database"}, "ground_state": {"method": "r²SCAN", "program": "our DFT code", "energy_above_hull_meV_per_atom": 20, "magnetic_order": "none"}, "notes_on_the_results": {"notes": ["By Löwdin's projections in our DFT code, Pt's d orbitals hold 9.11 electrons, and dxy + dx²−y² − (dxz + dyz)/2 − dz² is −0.07, with z along the axis of Vzz. These counts move charge from anions to cations, so they compare only between sites with like neighbours, and to about 0.03 electron. A positive imbalance makes Vzz more positive, but uneven p orbitals, which aren't counted, often outweigh it.", "The gradient at Pd1, Pd2 and Pt is what is left of large parts that cancel. In our repeats of gradients over 0.3 × 10²¹ V/m² that passed our other checks, our DFT code's and VASP's sizes differed by over a quarter at 3 of 36 sites of Pd.", "At Ba, Pd1, Pd2, Sn1, Sn2 and Sn3, a coarser mesh of k-points may change the gradient by up to a quarter, or by 0.04 × 10²¹ V/m² where it is small."]}, "run_times": {"this_property": ["Our DFT code, r²SCAN single point with electric field gradients (10 atoms, 1,620 k-points): 2.2 min on 4 vCPUs (Intel Xeon).", "Our DFT code, r²SCAN single point with electric field gradients on a coarser k-mesh as a check (10 atoms, 768 k-points): 1.9 min on 4 vCPUs (Intel Xeon).", "Our DFT code, r²SCAN single point (10 atoms, 384 k-points): 51 s on 4 vCPUs (AMD EPYC).", "Together these used 20 vCPU-minutes."]}}